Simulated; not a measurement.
{"formula": "CaAl12O19", "space_group": "P6_3mc", "property": "dielectric response", "method": {"name": "r²SCAN perturbation theory, at 0 K", "program": "dft", "known_error": "In our tests against measurements, in r²SCAN, electronic permittivities of main-group and closed-shell compounds were typically 4% too high (65 crystals), and static ones under 20 were 4% off (85, mostly measured at room temperature)."}, "notes": ["The indices and the reflectance, at normal incidence, hold well below the gap and above the vibrations, and the polarisability is by Clausius and Mossotti's relation. A single permittivity is a mean over directions, and the single index and the reflectance follow from the mean electronic permittivity. The principal indices are listed lowest first, and the birefringence is their spread.", "Tensors have x along a and y in the plane of a and b, and a Born tensor is that of the atom at its site's listed position, with a row for each direction of the field. An element's sites are numbered in the structure's order.", "The listed frequencies are harmonic, at Γ and transverse, with each degenerate set given once. Stability away from Γ wasn't calculated.", "The static permittivity is for a cell that keeps its shape, so it leaves out any part from a piezoelectric strain.", "The remaining notes are on the crystal's structure and ground state.", "The gap in r²SCAN is typically 20 to 30% too narrow, by our tests."], "values": {"static_permittivity": 15.4, "electronic_permittivity": 3.08, "ionic_permittivity": 12.3, "refractive_index": 1.75, "principal_refractive_indices": [1.75, 1.755, 1.755], "birefringence": 0.005, "reflectance_below_the_gap": 0.075, "electronic_polarisability_Å3_per_formula_unit": 28.6, "static_permittivity_tensor": [[15.8, 0, 0], [0, 15.8, 0], [0, 0, 14.6]], "electronic_permittivity_tensor": [[3.08, 0, 0], [0, 3.08, 0], [0, 0, 3.06]], "born_charges_e": [{"site": "Ca", "mean": 2.59, "tensor": [[2.54, 0, 0], [0, 2.54, 0], [0, 0, 2.69]]}, {"site": "Al1", "mean": 2.84, "tensor": [[2.61, 0, 0], [0, 2.61, 0], [0, 0, 3.29]]}, {"site": "Al2", "mean": 2.87, "tensor": [[2.8, 0, 0], [0, 2.8, 0], [0, 0, 3.02]]}, {"site": "Al3", "mean": 2.89, "tensor": [[2.87, 0, 0], [0, 2.87, 0], [0, 0, 2.92]]}, {"site": "Al4", "mean": 3.07, "tensor": [[3.05, 0, 0], [0, 3.05, 0], [0, 0, 3.12]]}, {"site": "Al5", "mean": 3.04, "tensor": [[3.02, 0, 0], [0, 3.02, 0], [0, 0, 3.07]]}, {"site": "Al6", "mean": 2.91, "tensor": [[2.89, 0, 0], [0, 2.89, 0], [0, 0, 2.96]]}, {"site": "Al7", "mean": 2.86, "tensor": [[3.0, -0.09, 0.05], [-0.09, 2.9, -0.03], [0.08, -0.05, 2.68]]}, {"site": "Al8", "mean": 2.87, "tensor": [[3.0, -0.07, -0.03], [-0.07, 2.92, 0.02], [-0.05, 0.03, 2.7]]}, {"site": "O1", "mean": -1.93, "tensor": [[-1.82, 0, 0], [0, -1.82, 0], [0, 0, -2.16]]}, {"site": "O2", "mean": -1.88, "tensor": [[-1.85, 0, 0], [0, -1.85, 0], [0, 0, -1.96]]}, {"site": "O3", "mean": -2.01, "tensor": [[-1.86, 0, 0], [0, -1.86, 0], [0, 0, -2.31]]}, {"site": "O4", "mean": -2.01, "tensor": [[-1.86, 0, 0], [0, -1.86, 0], [0, 0, -2.3]]}, {"site": "O5", "mean": -1.98, "tensor": [[-2.09, 0.14, -0.09], [0.14, -1.93, 0.05], [-0.08, 0.05, -1.92]]}, {"site": "O6", "mean": -1.98, "tensor": [[-2.09, 0.14, 0.11], [0.14, -1.93, -0.06], [0.09, -0.05, -1.92]]}, {"site": "O7", "mean": -2.0, "tensor": [[-2.24, 0.32, 0.04], [0.32, -1.88, -0.02], [0.04, -0.02, -1.87]]}, {"site": "O8", "mean": -1.95, "tensor": [[-2.01, 0.06, -0.22], [0.06, -1.94, 0.13], [-0.27, 0.16, -1.89]]}, {"site": "O9", "mean": -1.95, "tensor": [[-2.0, 0.04, 0.25], [0.04, -1.96, -0.15], [0.3, -0.17, -1.87]]}], "infrared_active_frequencies_cm-1": [84, 114, 134, 184, 185, 234, 276, 279, 288, 322, 326, 330, 335, 344, 349, 349, 374, 391, 437, 440, 452, 456, 461, 467, 476, 507, 525, 531, 539, 555, 576, 583, 586, 612, 621, 629, 648, 669, 681, 683, 690, 697, 706, 708, 740, 742, 755, 765, 777, 786, 809, 832, 845, 876], "permittivity_that_each_adds": [4.93, 0.18, 0.01, 1.85, 0.0, 0.0, 0.01, 0.03, 0.2, 0.04, 0.01, 0.29, 0.0, 0.02, 0.01, 0.21, 0.49, 0.61, 0.47, 0.0, 0.48, 0.08, 0.0, 0.27, 0.3, 0.04, 0.0, 0.12, 0.0, 0.03, 0.01, 0.45, 0.07, 0.0, 0.01, 0.49, 0.0, 0.0, 0.04, 0.0, 0.01, 0.15, 0.1, 0.0, 0.04, 0.01, 0.13, 0.0, 0.12, 0.0, 0.0, 0.0, 0.0, 0.0], "other_optical_frequencies_cm-1": [68, 79, 83, 102, 142, 144, 151, 168, 207, 223, 238, 242, 255, 257, 259, 273, 284, 319, 319, 325, 332, 332, 338, 348, 349, 357, 379, 389, 394, 394, 395, 435, 442, 442, 447, 456, 490, 499, 516, 530, 550, 556, 568, 575, 584, 610, 625, 629, 630, 630, 639, 640, 640, 664, 675, 681, 690, 691, 696, 705, 706, 737, 746, 765, 776, 786, 811, 827, 850, 871, 893], "highest_polar_longitudinal_frequency_cm-1": 923}, "measured": ["Measured on CaAl12O19 (P63/mmc): refractive index 1.7 (single crystal, approximate, 1-2% Nd).", "Measured on CaAl12O19 (P63/mmc): static permittivity 14.6 (298 K, at 1 MHz)."], "structure": {"cell": {"a": 5.557, "c": 21.905}, "sites": [["Ca", "2b", "1/3", "2/3", 0.0007], ["Al", "2a", 0, 0, 0.0143], ["Al", "2a", 0, 0, 0.2553], ["Al", "2b", "1/3", "2/3", 0.2832], ["Al", "2b", "1/3", "2/3", 0.4466], ["Al", "2b", "1/3", "2/3", 0.5644], ["Al", "2b", "1/3", "2/3", 0.7271], ["Al", "6c", 0.1677, 0.8323, 0.8645], ["Al", "6c", 0.1693, 0.8307, 0.1463], ["O", "2a", 0, 0, 0.1048], ["O", "2a", 0, 0, 0.4027], ["O", "2b", "1/3", "2/3", 0.2005], ["O", "2b", "1/3", "2/3", 0.8097], ["O", "6c", 0.1547, 0.8453, 0.7026], ["O", "6c", 0.1556, 0.8444, 0.3067], ["O", "6c", 0.1811, 0.8189, 0.5059], ["O", "6c", 0.4965, 0.5035, 0.9047], ["O", "6c", 0.497, 0.503, 0.1064]], "relaxed_in": "r²SCAN", "starting_structure": "a calculated one from the Alexandria database"}, "ground_state": {"method": "r²SCAN", "program": "dft", "energy_above_hull_meV_per_atom": 2, "magnetic_order": "none"}, "notes_on_the_results": {"notes": ["Of the 12.3 that the ions add to the mean permittivity, 4.93 comes from the vibration at 84 cm⁻¹ (kinetic energy 88% Ca) and 1.85 from that at 184 cm⁻¹ (62% Al, 21% O and 17% Ca). The polar vibrations' mean frequency, weighted by what each adds and taken over inverse squares, is 125 cm⁻¹.", "The lowest optical vibration's kinetic energy is 43% Al, 42% O and 15% Ca, and the highest one's 59% O and 41% Al."]}, "run_times": {"this_property": ["r²SCAN DFPT Γ-point phonons, permittivity and Born charges with their ground state (64 atoms, 32 k-points, further k-points of its own for the field's response): 2.3 min on 16 vCPUs (AMD EPYC)."]}}